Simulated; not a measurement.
{"step": "NH3* → NH2* + H*", "covered_by": "dmbd*, 2 in the cell, or 1.3 a nm²", "abbreviations": {"dmbd": "2,3-dimethylbutadiene, C6H10"}, "face": "Ru(0001)", "about": "Part of a network of reactions for the thermal atomic layer deposition of Ru on itself. The slab was cut from the crystal at rev-vdW-DF2's lattice (a = 2.711, c = 4.276 Å), and is 6.4 Å thick, with its lowest 50% of atoms held. In rev-vdW-DF2's tests of this slab with Cl, CO and an adatom, a finer k-mesh than the energies' moved an energy of adsorption by up to 0.01 eV (0.5%), a wider cell (where the site was the same) by 0.01 eV (0.6%), and more held layers by 0.07 eV (3.3%), where the percentages are of those energies' mean size.", "method": "Plane-wave PAW DFT in our DFT code. rev-vdW-DF2 made the structures and vibrations, from starts that learned potentials proposed, and r²SCAN+rVV10, optB88-vdW and RPBE are single points on those structures. optB88-vdW is close kin to rev-vdW-DF2, so their agreement shows little. RPBE has no dispersion, so it binds large fragments too weakly, to the slab and to each other. A star marks what is adsorbed. Energies are electronic, with no zero-point energy unless they say so. PET-MAD ran with D3 dispersion. The slab is Ru100, with its lowest 50 atoms held, in a cell of 1.59 nm² by 25 Å, with a dipole correction. Its k-mesh is 2×2 shifted for structures and 3×3 shifted for energies, which are extrapolated from a Gaussian smearing of 0.2 eV. Each energy had a search for lower electronic states. rev-vdW-DF2's also tested for a magnet, and the other methods have spin only where it found one. In a bond or a structure the slab's atoms are marked (s) and the layer's (l), and z is from the slab's highest atom under the layer alone. Atoms count as bonded within 1.22 times the sum of their covalent radii plus 0.1 Å, and hollows of different stacking aren't told apart. Wavenumbers are with the slab held still, so by the reduced mass the stretch of a bond to one of its atoms is too low, by up to about half where that atom is much the lighter. The layer is held still too, so the stretch of a heavy atom's bond to one of its light atoms can be several times too low. The layer's copies are spectators, and whatever the equation names is added to them. Every structure has that same count, which stay whole on the slab but are arranged anew, and its energy is taken against the layer alone, as its own search arranged it, which needn't be the lowest way. What is added can squeeze the spectators into the rest of a small cell, which can cost more than on a wide face at this coverage. Only a metal atom that is added, bare or in a complex, may bond to spectators, and not if one of its ligands is their like. Any other bond to one counts as another species, and so as another step. Whether such a layer would form, or last at a process's temperature, isn't tested here. Each reactant and product is at its lowest found, in a cell of its own with the whole layer.", "the_layer_alone_in_rev-vdW-DF2": {"copies_by_their_bonds": {"C to 1 Ru (×2); C to 2 Ru; C to 3 Ru; H to 1 Ru (×2)": 1, "C to 1 Ru (×3); C to 3 Ru": 1}}, "search": "The learned potential PET-MAD began 18 scans and 40 guesses with the bonds half made, tried tops in 112 further arrangements of the spectators, and refined the lowest. DFT tried 3 of its lowest paths, and a lower one may exist. Moves between sites, of the spectators too, are taken to be faster than the step.", "known_errors": ["Against 15 barriers of small molecules on Ru, Rh, Ir and NiAl, derived from measurements (three are those of functionals that match molecular beams, one of them RPBE), the mean absolute error was 0.41 eV (46% of the mean size) in rev-vdW-DF2, 0.50 (55%) in r²SCAN+rVV10, 0.35 (39%) in optB88-vdW and 0.16 (18%) in RPBE. On average rev-vdW-DF2 put the 7 from the gas 0.56 eV (77%) too low, the 5 splittings on the surface 0.29 eV (31%) too low and the 3 recombinations 0.28 eV (22%) too high. In rev-vdW-DF2, 29 differences between them of over 0.2 eV (0.87 on average) were 58% off, and 86% had the right sign. So rev-vdW-DF2 missed our pass mark (0.2 eV and 25%, with differences under 50% off and 85% right in sign). RPBE met it. Trends between faces are barely tested. No measured case had a halogen, a precursor or a large ligand, or was on Mo or a silicide.", "That check is of clean faces. Among spectators only two values were checked, water's binding among O on Ru and CO's barrier to burning among O on Rh (with 0.44 of a layer, against the measured 0.5), and the mean absolute error was 0.18 eV (20% of the mean size) in rev-vdW-DF2, 0.33 (37%) in r²SCAN+rVV10, 0.18 (21%) in optB88-vdW and 0.27 (30%) in RPBE. These are too few for a pass.", "A lower arrangement may exist. A fragment that is no step's reactant has seldom had such a start.", "Of 161 random states and tops on covered faces, a search twice as long from another seed found one lower by over 0.1 eV for 29 (18%), by 1.12 eV at most, and only a higher one for 25. It found one for 1 of the 2 that had none.", "In 14 random cases with no spin in the narrower cells, VASP's r²SCAN+rVV10 gave the saddles' heights over their two ends within 0.008 eV of this program's on average (1.0% of their mean size), and 0.04 eV at worst."], "outcome": "The top is a saddle that was converged on DFT's forces, with a negative curvature along its mode. DFT relaxations from its two sides gave the structures before and after it. Those could stop at 0.05 eV/Å, so either may be a shelf and no true minimum.", "top_above_the_reactants_eV": {"covered": {"rev-vdW-DF2": 1.19, "r²SCAN+rVV10": 1.23, "optB88-vdW": 1.14, "RPBE": 1.32, "range": "0.18 eV, 15% of their mean size (0.09 eV without RPBE)"}, "clean": {"rev-vdW-DF2": 1.21, "r²SCAN+rVV10": 1.24, "optB88-vdW": 1.27, "RPBE": 1.36}}, "top_above_the_free_molecule_eV": {"covered": {"rev-vdW-DF2": 0.18, "r²SCAN+rVV10": 0.15, "optB88-vdW": 0.23, "RPBE": 0.84, "range": "0.69 eV, 197% of their mean size (0.08 eV without RPBE)", "signs": "agree"}, "clean": {"rev-vdW-DF2": 0.03, "r²SCAN+rVV10": -0.06, "optB88-vdW": 0.1, "RPBE": 0.72}}, "top_above_the_products_eV": {"covered": {"rev-vdW-DF2": 1.39, "r²SCAN+rVV10": 1.49, "optB88-vdW": 1.38, "RPBE": 1.38, "range": "0.11 eV, 8% of their mean size (0.11 eV without RPBE)"}, "clean": {"rev-vdW-DF2": 1.39, "r²SCAN+rVV10": 1.48, "optB88-vdW": 1.39, "RPBE": 1.38}}, "reaction_energy_eV": {"covered": {"rev-vdW-DF2": -0.21, "r²SCAN+rVV10": -0.26, "optB88-vdW": -0.24, "RPBE": -0.05, "range": "0.21 eV, 111% of their mean size (0.05 eV without RPBE)", "signs": "agree"}, "clean": {"rev-vdW-DF2": -0.18, "r²SCAN+rVV10": -0.24, "optB88-vdW": -0.12, "RPBE": -0.01}}, "rise_of_the_top_from_the_clean_face_eV": {"rev-vdW-DF2": 0.16, "r²SCAN+rVV10": 0.21, "optB88-vdW": 0.13, "RPBE": 0.12, "range": "0.09 eV, 58% of their mean size (0.08 eV without RPBE)", "signs": "agree"}, "rates": {"about": "By transition-state theory, at kT/h over the highest in free energy of the top and the two sides, with no tunnelling, diffusion or count of equivalent paths. Where two fragments meet, a constant is per site, and is to be multiplied by both coverages. The adsorbate's atoms vibrate harmonically on a rigid slab, with imaginary modes and those under 50 cm⁻¹ raised to that, which understates the entropy of what is loosely bound. They leave out the layer's own vibrations and the entropy of its arrangements.", "°C": [200, 300, 400], "forward": {"rev-vdW-DF2_zero_point_change_to_the_top_eV": -0.26, "rev-vdW-DF2_prefactor_over_the_top_at_300_°C_per_s": "3.3e+12", "log10_rate_constant_per_s": {"rev-vdW-DF2": [2.6, 4.4, 5.7], "r²SCAN+rVV10": [2.1, 4.0, 5.3], "optB88-vdW": [3.1, 4.8, 6.0], "RPBE": [1.1, 3.1, 4.6], "range": [2.0, 1.7, 1.4], "range_without_RPBE": [1.0, 0.8, 0.7]}}, "backward": {"rev-vdW-DF2_zero_point_change_to_the_top_eV": -0.11, "rev-vdW-DF2_prefactor_over_the_top_at_300_°C_per_s": "4.2e+13", "log10_rate_constant_per_s": {"rev-vdW-DF2": [-0.2, 2.3, 4.1], "r²SCAN+rVV10": [-1.2, 1.5, 3.4], "optB88-vdW": [0.0, 2.5, 4.2], "RPBE": [0.0, 2.4, 4.2], "range": [1.2, 1.0, 0.8], "range_without_RPBE": [1.2, 1.0, 0.8]}}, "from_the_gas": {"about": "Of an ideal gas that is trapped at every collision, and then either leaves or takes this step, on 15 sites a nm². It assumes a free way to where the path begins, which may be a ready hole in the layer, so the real chance may be orders of magnitude lower.", "collisions_per_site_and_s_at_10_Pa": [20000.0, 18000.0, 16000.0], "log10_chance_per_collision_if_the_way_in_is_free": {"rev-vdW-DF2": [-3.1, -3.0, -2.8], "r²SCAN+rVV10": [-2.8, -2.7, -2.5], "optB88-vdW": [-3.6, -3.4, -3.2], "RPBE": [-10.2, -8.8, -7.8], "range": [7.4, 6.1, 5.3], "range_without_RPBE": [0.8, 0.7, 0.7]}}}, "in_rev-vdW-DF2": {"apart": {"NH3*": "N to 1 Ru", "H*": "H to 3 Ru", "NH2*": "N to 2 Ru"}, "along_the_path": {"before": {"eV_against_the_top_on_the_structures_mesh": -1.12, "parting_N1–H3_Å": 1.02, "bonded": "N to 1 Ru"}, "top": {"eV_against_the_top_on_the_structures_mesh": 0.0, "parting_N1–H3_Å": 1.56, "bonded": "N to 1 Ru; H to 2 Ru"}, "after": {"eV_against_the_top_on_the_structures_mesh": -1.28, "parting_N1–H3_Å": 2.51, "bonded": "N to 2 Ru; H to 3 Ru"}}, "at_the_top": {"bonds_to_the_slab_Å": {"N1–Ru(s)": [2.06], "H3–Ru(s)": [1.94, 1.94]}, "own_bonds_Å": {"N1–H2": 1.02, "N1–H4": 1.02}, "bader_charge_e": -0.29, "bader_charges_e": {"N1": -1.01, "H2": 0.36, "H3": 0.01, "H4": 0.36}, "work_function_eV": {"the_layer_alone": 4.05, "with_it": 3.88}, "wavenumbers_cm-1": "1134i 122 129 405 416 490 620 751 837 1449 3349 3472", "to_the_nearest_spectators_Å": ["H4–H(l) 2.88", "N1–H(l) 3.16"], "structure_Å": "N1 0.00 0.00 1.93; H2 0.85 0.00 2.50; H3 0.00 -1.38 1.20; H4 -0.84 -0.02 2.51; Ru(s) -0.01 0.53 -0.06; Ru(s) 1.36 -1.83 -0.10; Ru(s) -1.37 -1.83 -0.10; H(l) -3.66 0.54 2.70; H(l) -1.04 2.99 1.76"}}, "notes": ["Some of the clean face's values are from a cell of another width."], "doubts": ["The barrier to getting through the layer from the gas has no estimate here, and may be what limits this step."], "run_times": ["a search for a fragment's layers with the learned potential PET-MAD (212 atoms): 4,407 s on 16 vCPUs (AMD EPYC).", "anneals by molecular dynamics, and relaxations with a learned potential, and not DFT (132 atoms): 113 s on one shared H100.", "relaxations with a learned potential, and not DFT (132 atoms): 1 s on one shared H100.", "rev-vdW-DF2 relaxation of a slab in our DFT code, 4 runs (132 atoms): 158 to 423 s each on 16 vCPUs (AMD EPYC).", "a run of our DFT code that needed more memory (132 atoms): 815 s on 16 vCPUs (AMD EPYC).", "rev-vdW-DF2 single point on a slab in our DFT code, with a search for lower electronic states (132 atoms): 463 s on 32 vCPUs (AMD EPYC).", "a search for a fragment's poses with the learned potential PET-MAD (104 atoms): 155 s on 16 vCPUs (Intel Xeon).", "a search for a step's saddles with the learned potential PET-MAD, 2 runs (104 to 136 atoms): 928 to 1,448 s each on 16 vCPUs (AMD EPYC).", "a search for a fragment's poses among spectators with the learned potential PET-MAD (136 atoms): 429 s on 16 vCPUs (Intel Xeon).", "rev-vdW-DF2 search for a saddle and its ends in our DFT code, with the learned potential PET-MAD choosing the steps (136 atoms): 1,722 s on 16 vCPUs (AMD EPYC).", "r²SCAN+rVV10 single point on a slab in our DFT code, with a search for lower electronic states, 2 runs (132 to 136 atoms): 349 to 1,093 s each on 16 vCPUs (AMD EPYC, Intel Xeon).", "optB88-vdW single point on a slab in our DFT code, with a search for lower electronic states, 2 runs (132 to 136 atoms): 102 to 146 s each on 16 vCPUs (AMD EPYC).", "RPBE single point on a slab in our DFT code, with a search for lower electronic states, 2 runs (132 to 136 atoms): 103 to 170 s each on 16 vCPUs (AMD EPYC, Intel Xeon).", "rev-vdW-DF2 single point on a slab in our DFT code, with a search for lower electronic states, 2 runs (132 to 136 atoms): 83 to 2,127 s each on 16 vCPUs (AMD EPYC, Intel Xeon).", "rev-vdW-DF2 force constants of an adsorbate by finite differences in our DFT code (136 atoms): 1,401 s on 16 vCPUs (Intel Xeon)."]}